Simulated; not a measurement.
{"formula": "HfZr6Ti", "space_group": "Amm2", "property": "Bader charges", "method": {"name": "r²SCAN, with Bader's analysis of the density", "program": "our DFT code", "known_error": "In our tests on over 100 crystals, our DFT code's and VASP's mean charges of an element differed by 0.01 e in the median, and by about 0.3 e at most, in perchlorates, where our DFT code's match a calculation with all the electrons."}, "notes": ["Sites are numbered by element in the order of the structure's list, and are given only where an element's atoms differ by 0.05 e or more.", "A Bader charge is not an oxidation state: in a salt it's usually smaller, and in an alloy it also counts how the atoms share the space.", "Our own script averages the atoms' charges, and gives any maximum of the density on a bond between two like atoms of a non-metal or metalloid to those atoms.", "Electrons between the atoms, as in an electride, count as an atom's unless the density has a maximum there.", "The values leave out spin–orbit coupling."], "values": {"mean_charges_e": {"Hf": -0.69, "Zr": 0.06, "Ti": 0.32}, "charges_of_unlike_sites_e": {"Zr1": -0.21, "Zr2": 0.02, "Zr3": 0.1, "Zr4": 0.18}, "mean_basin_volumes_Å3": {"Hf": 27.2, "Zr": 22.6, "Ti": 17.7}}, "structure": {"cell": {"a": 5.074, "b": 6.413, "c": 11.11}, "sites": [["Hf", "2a", 0, 0, 0], ["Zr", "2b", 0.5, 0, 0.1657], ["Zr", "2b", 0.5, 0, 0.6634], ["Zr", "4d", 0, 0.2486, 0.2491], ["Zr", "4e", 0.5, 0.2462, 0.4185], ["Ti", "2a", 0, 0, 0.4996]], "relaxed_in": "r²SCAN", "starting_structure": "a calculated one from the Alexandria database"}, "ground_state": {"method": "r²SCAN", "program": "our DFT code", "energy_above_hull_meV_per_atom": 51, "magnetic_order": "none"}, "run_times": {"this_property": ["Our DFT code, r²SCAN single point with Bader charges (8 atoms, 504 k-points): 74 s on 4 vCPUs (AMD EPYC)."]}}